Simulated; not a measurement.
{"formula": "Rb2ReI4Br2", "space_group": "C2/m", "property": "effective masses", "method": {"name": "r²SCAN+rVV10 without spin–orbit coupling or phonons, as the bare bands' conductivity masses, averaged over each edge's carriers at 300 K", "program": "The DFT code and BoltzTraP2 26.3.1"}, "notes": ["A carrier's mass is the harmonic mean over directions.", "The distance to the next band is the least at one k-point, among the states within 0.1 eV of the edge.", "Spin–orbit coupling on its heavy atoms can change the masses markedly.", "The moments are held in their order, which a real crystal may have lost at 300 K. Another order, even of nearly the same energy, can halve or double a heavy mass.", "The remaining notes are on the crystal's structure and ground state.", "Without a U, the gap in r²SCAN+rVV10 of a compound with moments on an open d shell can be several times too narrow.", "With spin–orbit coupling a gap in r²SCAN+rVV10 is usually too narrow, so it needn't be nearer the real one than the gap without.", "The magnetic orders were compared without spin–orbit coupling, which is strong on Re, and can change which is lowest.", "r²SCAN+rVV10 can choose the wrong magnetic order, or give one to a crystal that really has none."], "caution": "Some of these results are doubtful; see the notes after them.", "structure": {"cell": {"a": 11.169, "b": 11.42, "c": 7.639, "beta": 137.14}, "sites": [["Rb", "4h", 0, 0.2272, 0.5], ["Re", "2a", 0, 0, 0], ["I", "4g", 0, 0.2399, 0], ["I", "4i", 0.2809, 0, 0.0768], ["Br", "4i", 0.2076, 0, 0.4794]], "relaxed_in": "r²SCAN+rVV10", "starting_structure": "a calculated one from the Alexandria database"}, "values": {"electron_mass_mₑ": 3.2, "electron_masses_by_direction_mₑ": {"at 4° from a": 2.0, "at 4° from the normal to the ab plane": 3.8, "along b": 5.9}, "electron_density_of_states_mass_mₑ": 5.0, "effective_density_of_conduction_states_at_300_K_per_cm3": 2.8e+20, "distance_to_the_next_conduction_band_of_its_spin_eV": 0.0, "hole_mass_mₑ": 2.2, "hole_masses_by_direction_mₑ": {"at 12° from the normal to the bc plane": 1.4, "at 12° from c": 1.6, "along b": 27}, "hole_density_of_states_mass_mₑ": 2.7, "effective_density_of_valence_states_at_300_K_per_cm3": 1.1e+20, "distance_to_the_next_valence_band_of_its_spin_eV": 0.08}, "ground_state": {"method": "r²SCAN+rVV10", "program": "dft", "energy_above_hull_meV_per_atom": 2, "magnetic_order": "antiferromagnetic"}, "notes_on_the_results": {"notes": ["HSE06 puts a band edge in another valley, so the masses may differ from these.", "The magnetic cell is twice as large as the crystal's primitive cell. That folds the bands, so the next band can be the same one, brought from another wavevector."], "on_the_method": {"known_error": "We have no test on magnets or on bands as narrow as its electrons', whose masses depend strongly on the functional, and whose real carriers often hop as small polarons."}}, "run_times": {"this_property": ["r²SCAN+rVV10 single point with band energies, 6 runs (18 atoms, 64 k-points, spin-polarised): from 79 s (bands at 46 k-points) to 3.6 min (bands at 320 k-points) on 16 vCPUs (Intel Xeon), summing to 14 min.", "BoltzTraP2, band interpolation and Boltzmann transport (18 atoms, 14 bands, 642 irreducible k-points): 31 s on 4 vCPUs (AMD EPYC).", "Together these used 3.7 vCPU-hours."]}}